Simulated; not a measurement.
{"formula": "BiInF6", "space_group": "R-3", "property": "refractive index and optical absorption", "method": {"name": "r²SCAN with spin–orbit coupling, by independent particles, with the shift that would give HSE06's gap without the coupling, and without excitons, local fields or phonons", "program": "dft", "known_error": "In our tests it missed 15 measured gaps of compounds of Tl, Pb or Bi by 0.4 eV on average, mostly too low, and eight refractive indices were 4% too high."}, "notes": ["Each transition is smeared by 0.1 eV, which limits how well an onset is placed.", "The remaining notes are on the crystal's structure and ground state.", "Without spin–orbit coupling, the gap in r²SCAN of a compound of Pb, Bi or Po can be far wider than the real one, as it is in PbTe and Bi₂Te₃.", "With spin–orbit coupling a gap in r²SCAN is usually too narrow, so it needn't be nearer the real one than the gap without."], "structure": {"cell": {"a": 5.523, "c": 15.387}, "sites": [["Bi", "3a", 0, 0, 0], ["In", "3b", 0, 0, 0.5], ["F", "18f", 0.0174, 0.3759, 0.2464]], "relaxed_in": "r²SCAN", "starting_structure": "a calculated one from the Alexandria database"}, "values": {"refractive_index_at_long_wavelengths": 1.6, "electronic_permittivity": 2.55, "refractive_index_at_589_nm": 1.62, "refractive_index_at_589_nm_by_polarisation": {"across c": 1.62, "along c": 1.63}, "birefringence_at_long_wavelengths": 0.014, "birefringence_at_589_nm": 0.015, "abbe_number": 34, "onset_of_direct_absorption_at_1_per_μm_eV": 5.7, "onset_above_band_gap_eV": 0.41, "onset_of_direct_absorption_at_10_per_μm_eV": 5.7, "direct_absorption_at_589_nm_per_μm": 0, "efficiency_of_an_ideal_solar_cell_0.5_μm_thick_by_direct_absorption_percent": 0.0}, "ground_state": {"method": "r²SCAN", "program": "dft", "energy_above_hull_meV_per_atom": 52, "magnetic_order": "none"}, "notes_on_the_results": {"notes": ["Every transition is moved up by 0.96 eV, which without the coupling would make the least direct gap 6.14 eV, as in HSE06. The coupling narrows r²SCAN's least direct gap by 0.44 eV, to 4.74 eV, which the shift makes 5.70 eV. It narrows r²SCAN's band gap by 0.45 eV, and the same change turns the 5.74 eV in HSE06 into 5.29 eV.", "Up to 13 eV, the mean ε₂, smoothed, has peaks of 4.9 at 5.9 eV, 3.6 at 7.6 eV, 2.8 at 9.2 eV and 1.8 at 10.4 eV.", "Without the coupling, by the same functional and shift, absorption would reach 1 per μm at 6.14 eV, which is 0.40 eV above its band gap of 5.74 eV; the index at 589 nm would be 1.60; the Abbe number would be 41.5; a film's efficiency would be 0.0%."]}, "run_times": {"this_property": ["HSE06 single point with band energies (8 atoms, 50 k-points, bands at 4 k-points): 13 s on 16 vCPUs (AMD EPYC).", "r²SCAN+SOC single point with band energies (8 atoms, 4×4×4 k-mesh, with a search for the band edges over many further k-points): 6 s on 16 vCPUs (AMD EPYC).", "r²SCAN+SOC single point with independent-particle optics (8 atoms, 100 k-points, 6,400-point k-mesh for the optics, 56 empty bands): 24 min on 16 vCPUs (AMD EPYC).", "r²SCAN single point with independent-particle optics (8 atoms, 100 k-points, 6,400-point k-mesh for the optics, 28 empty bands): 80 s on 16 vCPUs (AMD EPYC).", "r²SCAN single point with independent-particle optics (8 atoms, 5×5×5 k-mesh, 28 empty bands): 5.6 min on 4 vCPUs (AMD EPYC).", "Together these used 7.1 vCPU-hours."]}}